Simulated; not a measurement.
{"formula": "Y3Mg2CrS8", "space_group": "R-3m", "property": "magnetic ground state among collinear orders", "method": {"name": "r²SCAN", "program": "dft", "known_error": "On insulators without a U in our tests, it told rightly whether a magnet has a net moment or is an antiferromagnet in 124 of 135, missed measured ordered moments by 0.4 μB on average, and gave an order to 9 of 22 that really have none. Its competing phases and elements may have used one too. Put on one zero, their energies agreed within 0.13 meV per atom in nine of ten, but about one magnetic run in fifty ended in another state."}, "notes": ["The moments are spins alone, and a site's is that within a sphere whose radius is about 0.4 of its atom's shortest bond."], "caution": "Some of these results are doubtful; see the notes after them.", "structure": {"cell": {"a": 7.756, "c": 18.717}, "sites": [["Y", "9d", 0.5, 0, 0.5], ["Mg", "6c", 0, 0, 0.3741], ["Cr", "3a", 0, 0, 0], ["S", "6c", 0, 0, 0.2455], ["S", "18h", 0.1533, 0.8467, 0.0771]], "relaxed_in": "r²SCAN", "starting_structure": "a calculated one from the Materials Project"}, "values": {"magnetic_order": "antiferromagnetic", "kind_of_order_is_decided_in_this_method": true, "net_moment_μB_per_formula_unit": 0.0, "site_moments_μB": {"Cr": [2.86, -2.86]}, "list_of_orders": [{"order": "the ground state's order (spins opposed in 2/3 of the Cr–Cr pairs at 7.68 Å)", "energy_meV_per_magnetic_atom": -3.5}, {"order": "spins opposed in all of the Cr–Cr pairs at 7.68 Å", "energy_meV_per_magnetic_atom": -3.4}, {"order": "spins opposed in 1/3 of the Cr–Cr pairs at 7.68 Å", "energy_meV_per_magnetic_atom": -2.4}, {"order": "parallel spins", "energy_meV_per_magnetic_atom": 0}]}, "ground_state": {"method": "r²SCAN", "program": "dft", "energy_above_hull_meV_per_atom": 60}, "notes_on_the_results": {"notes": ["By their coarse meshes of k-points, the list's energies can be several meV off.", "Spins are opposed in 2/3 of the Cr–Cr pairs at 7.68 Å and in 2/3 at 7.76 Å. The spins form alternating (012) layers, 5.5 Å apart. With its spins parallel, the net moment is 3.00 μB per formula unit, which counts the spin outside the spheres too.", "This is the lowest state found from five collinear starts. The list's distances and energies, per Cr, are from rougher runs with fewer k-points, on the structure relaxed from parallel spins. With the full k-points, and relaxed only where that promised a gain, this state lies 3.5 meV per Cr below parallel spins. Relaxing this order promised next to no gain, so its structure is the one to which the parallel start relaxed. The list leaves out the state without moments, which lies at +2737.", "Without a U, the gap in r²SCAN of a compound with moments on an open d shell can be several times too narrow."]}}